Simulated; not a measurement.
{"formula": "LiMg2Ir", "space_group": "Fm-3m", "property": "optical response and colour of a metal", "method": {"name": "r²SCAN", "program": "dft", "known_error": "In our tests on 21 metals, its reflectance near 633 nm missed the measured one by 4 percentage points in the median, but by 19 to 28 in copper, TiN and AuAl₂, and in an earlier test by 38 in VN."}, "notes": ["The spectrum is that of independent particles, without local fields or spin–orbit coupling. The free electrons' damping isn't calculated, but taken as 0.1 eV. The transitions between bands are smeared by 0.1 eV, and their lifetimes, which would smooth peaks and dips, are left out.", "A reflectance is a flat surface's at normal incidence, and the colour is that of its mirror reflection in daylight. They and ε are means over polarisations. The film is free-standing and has that mean ε, and the sunlight is AM1.5G. The sphere is far smaller than the wavelength, and a value for a range is a mean over photon energy. The dip is the lowest clear local minimum from 390 to 750 nm, and its place is only rough.", "The lowest plasmon is taken as the first energy at which ε₁ rises through zero with an ε₂ under 2, or under 5 if that zero is sharp. The strongest peak of energy loss can lie far higher."], "structure": {"cell": {"a": 6.315}, "sites": [["Li", "4a", 0, 0, 0], ["Mg", "8c", 0.25, 0.25, 0.25], ["Ir", "4b", 0.5, 0.5, 0.5]], "relaxed_in": "r²SCAN", "starting_structure": "a calculated one from the Open Quantum Materials Database"}, "values": {"unscreened_plasma_energy_of_free_electrons_eV": 5.73, "lowest_plasmon_eV": 5.84, "interband_onset_eV": null, "reflectance_percent": {"450 nm": 60, "550 nm": 64, "633 nm": 67, "650 nm": 66}, "permittivity_at_633_nm": {"ε1": -12, "ε2": 19}, "dip_in_reflectance": {"wavelength_nm": 400, "reflectance_percent": 54}, "interband_ε2": {"0.5 eV": 15, "0.75 eV": 22, "1 eV": 44, "1.25 eV": 37, "1.5 eV": 25, "2 eV": 17, "3 eV": 9.2, "5 eV": 2.1}, "plasmonic_quality_−ε1/ε2_at_633_nm": 0.63, "colour_CIELAB": {"L*": 84, "a*": 1, "b*": 4, "C*": 4}, "sunlight_absorbed_by_an_opaque_piece_percent": 33, "daylight_through_a_10_nm_film_percent": 27, "absorption_of_a_small_sphere_in_water_um2_per_um3": {"400 to 700 nm": 20, "700 to 1350 nm": 4.3}, "mean_interband_ε2_from_800_to_2500_nm": 30}, "ground_state": {"method": "r²SCAN", "program": "dft", "energy_above_hull_meV_per_atom": 0, "magnetic_order": "none"}, "notes_on_the_results": {"notes": ["The mean ε₁ first rises through zero at 0.93 eV, but with an ε₂ of 39 that is too damped to count as a plasmon. The lowest zero that is sharp, or has little loss, is the plasmon at 5.84 eV.", "Up to 8 eV, the mean ε₂ of the transitions between bands has a local peak of 48 at 1.1 eV. It is already over 1 at 0.3 eV, the lowest energy that is looked at, so no onset is given. A clear window, in which it stays under 1 just above the plasmon, is looked for only where the plasmon lies under 5 eV.", "Between 0.5 and 5 eV, a small sphere of it in water absorbs with its most prominent peak at 4.66 eV, where its cross-section for each volume is 231 μm² per μm³ and ε is −3.5 + 2.2i. The sphere's plasmon needs ε₁ near −3.5 and a small ε₂."]}, "run_times": {"this_property": ["r²SCAN single point with independent-particle optics (4 atoms, 1,024 k-points, 47 bands, k·p interpolation between the k-points): 27 s on 4 vCPUs (Intel Xeon)."]}}